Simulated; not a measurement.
{"formula": "Sc2MgAu3", "space_group": "P-3m1", "property": "plasma frequency and Fermi velocity", "method": {"name": "r²SCAN", "program": "The DFT code and BoltzTraP2 26.3.1", "known_error": "In our tests on 28 metals, its plasma frequencies missed the measured ones by 13% in the median and were mostly too high, most of all in the magnets Fe and FeSn, at 1.7 and 2.6 times the measured."}, "notes": ["BoltzTraP2 interpolated the bands from 1791 irreducible k-points. The sums over the Fermi surface are at 300 K, without spin–orbit coupling. The plasma frequency is Drude's, unscreened. All electrons are taken to have one mean free path λ, which isn't calculated. Correlations that make electrons heavier are left out."], "structure": {"cell": {"a": 4.733, "c": 11.604}, "sites": [["Sc", "1a", 0, 0, 0], ["Sc", "1b", 0, 0, 0.5], ["Sc", "2d", "1/3", "2/3", 0.1753], ["Mg", "2d", "1/3", "2/3", 0.6673], ["Au", "2c", 0, 0, 0.2483], ["Au", "2d", "1/3", "2/3", 0.4218], ["Au", "2d", "1/3", "2/3", 0.9265]], "relaxed_in": "r²SCAN", "starting_structure": "a calculated one from the Alexandria database"}, "values": {"plasma_frequency_eV": 4.67, "rms_fermi_velocity_1e5_m_per_s": 5.59, "resistivity_times_mean_free_path_1e-16_ohm_m2": 13.4, "lowest_plasma_frequency_eV": 4.35, "highest_plasma_frequency_eV": 4.82, "resistivity_times_mean_free_path_along_best_axis_1e-16_ohm_m2": 12.7, "resistivity_times_mean_free_path_along_worst_axis_1e-16_ohm_m2": 15.1}, "ground_state": {"method": "r²SCAN", "program": "dft", "energy_above_hull_meV_per_atom": 2, "magnetic_order": "none"}, "notes_on_the_results": {"notes": ["The plasma frequency is 4.82 eV in the ab plane and 4.35 along c, with a root mean square of 4.67. On their own k-mesh, these sums have 0.50 states per eV and atom at the Fermi level.", "The resistivity times λ is 12.7 × 10⁻¹⁶ Ω m² in the ab plane and 15.1 along c, with a harmonic mean of 13.4."]}, "run_times": {"this_property": ["r²SCAN single point with band energies, 10 runs (12 atoms, 243 k-points): from 9 s (bands at 50 k-points) to 30 s (bands at 896 k-points) on 16 vCPUs (AMD EPYC), summing to 3.1 min.", "BoltzTraP2, band interpolation and Boltzmann transport, 5 runs (12 atoms): from 4 s (7 bands, 50 irreducible k-points) to 22 s (7 bands, 1,791 irreducible k-points) on 4 vCPUs (AMD EPYC), summing to 45 s.", "Together these used 53 vCPU-minutes."]}}